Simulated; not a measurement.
{"formula": "KIn(TeO3)2", "space_group": "Pnma", "property": "relaxed structure and ground state", "method": {"name": "vdW-DF-cx", "program": "VASP 6.6.1", "in_general": "The crystal is relaxed with density functional theory in VASP, a plane-wave PAW code, using vdW-DF-cx, a nonlocal van der Waals functional, with spin. DFT starts from a learned potential's guess (PET-MAD or PET-OMat) where that lies near the starting structure, and from the starting structure too where the guess goes far. A few collinear magnetic orders are tried wherever a moment survives, and the relaxation keeps the starting symmetry unless such an order lowers it. All this is at 0 K, for perfectly ordered crystals, without zero-point energy, spin–orbit coupling or a Hubbard U. VASP gives the energies, forces and stresses, and our own optimiser moves the atoms and the cell, with the stress corrected for the finite cutoff."}, "structure": {"cell": {"a": 13.153, "b": 5.894, "c": 8.095}, "sites": [["K", "4c", 0.1361, 0.25, 0.0146], ["In", "4c", 0.4122, 0.25, 0.7835], ["Te", "4c", 0.1933, 0.25, 0.5105], ["Te", "4c", 0.4186, 0.25, 0.2183], ["O", "4c", 0.3378, 0.25, 0.5411], ["O", "4c", 0.4932, 0.25, 0.0154], ["O", "8d", 0.0126, 0.505, 0.816], ["O", "8d", 0.1997, 0.0054, 0.3586]], "relaxed_in": "vdW-DF-cx", "starting_structure": "a measured one from the Crystallography Open Database", "before_relaxation": {"space_group": "Pnma", "cell": {"a": 13.304, "b": 5.834, "c": 8.251}, "sites": [["K", "4c", 0.1306, 0.25, 0.005], ["In", "4c", 0.4074, 0.25, 0.7878], ["Te", "4c", 0.1974, 0.25, 0.5109], ["Te", "4c", 0.4248, 0.25, 0.214], ["O", "4c", 0.3361, 0.25, 0.5518], ["O", "4c", 0.4877, 0.25, 0.0118], ["O", "8d", 0.006, 0.5072, 0.8063], ["O", "8d", 0.2014, 0.0056, 0.3662]]}}, "values": {"volume_Å3_per_atom": 15.69, "density_g_per_cm3": 5.35, "formation_energy_eV_per_atom": -1.415, "band_gap_eV": 2.72, "least_direct_gap_eV": 2.72, "magnetic_order": "none"}, "measured": ["Measured at 298 K: a = 13.304 Å, b = 5.834 Å and c = 8.251 Å (Bae et al., Inorganic Chemistry, 2014; COD 4341255). The relaxed volume is 2.0% smaller. In the measured cell, the relaxed fractional coordinates put every atom within 0.12 Å of its measured place."], "notes_on_the_results": {"notes": ["Relaxed KIn(TeO₃)₂: space group Pnma, 40 atoms in the primitive cell, 15.69 Å³ per atom, 5.35 g/cm³", "Neighbours: K has 10 O at 2.74 to 3.25 Å. In has 6 O (3 at 2.16 and 3 at 2.19 Å) [InO₆ octahedron, angles 87 to 95°]. Te1 and Te2 have 3 O at 1.88 to 1.92 Å [TeO₃ trigonal pyramid]. O1 and O3 have 1 Te at 1.88 to 1.92 Å, 1 In at 2.16 to 2.19 Å (Te–O–In 124 to 132°) and 2 K at 2.74 to 2.97 Å. O2 has 1 Te at 1.91 Å and 1 In at 2.16 Å (Te–O–In 120°). O4 has 1 Te at 1.90 Å, 1 In at 2.19 Å (Te–O–In 132°) and 2 K at 2.92 and 3.25 Å. The shortest K–Te distance is 3.59 Å and K–In 3.72 Å.", "Formation energy: −1.415 eV per atom, from bcc K (space group Im-3m), tetragonal In (space group I4/mmm), trigonal Te (space group P3_121) and O₂ molecules.", "Magnetism: no moments survive from a start with parallel spins.", "Band gap (vdW-DF-cx): 2.72 eV, direct, at Γ."]}, "run_times": {"this_calculation": ["The learned potential PET-MAD, first guess at the structure, which DFT may not use (40 atoms): 16 s on 4 vCPUs (AMD EPYC).", "VASP, vdW-DF-cx single point, 2 runs (40 atoms): 5.9 min (36 k-points) and 8.1 min (8 k-points, spin-polarised, light settings) on 32 vCPUs.", "The learned potential PET-OMat, finite-difference Hessian to precondition DFT's relaxation (40 atoms): 15 s on 4 vCPUs (AMD EPYC).", "VASP, vdW-DF-cx relaxation (40 atoms, 8 k-points, 4 steps): 7.6 min on 32 vCPUs (Intel Xeon).", "VASP, vdW-DF-cx single point with band energies (40 atoms, 18 k-points, bands at 57 k-points): 21 min on 32 vCPUs (AMD EPYC).", "Together these used 23 vCPU-hours."]}}